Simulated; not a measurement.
{"formula": "La3SbO7", "space_group": "Cmcm", "property": "lattice thermal conductivity", "of": {"temperature_K": 300}, "method": {"name": "the phonons' Boltzmann equation with three-phonon, four-phonon and isotope scattering, and wave-like tunnelling between branches, on forces from r²SCAN", "program": "The DFT code, phono3py 4.13 and FourPhonon 1.3, with our own scripts for the force constants", "known_error": "In our test of r²SCAN near 300 K on 7 crystals with such strongly damped phonons, it was typically a factor of 1.4 from the measured value, and mostly too low."}, "notes": ["The crystal is taken as perfectly ordered, and any mixing of its elements on one kind of site, as in a solid solution, would usually lower the conductivity, and greatly if their masses differ widely.", "The conductivity is a mean over directions, for the perfect lattice as it is at 0 K, whether or not that survives to this temperature.", "The force constants were fitted to the forces in 64 randomly displaced supercells, with Born charges found by perturbation theory with r²SCAN.", "The strongest bonds set the cubic forces' share, which says little of a loosely held atom.", "The carriers' medians are weighted by the heat that each mode carries, and that of the free path needn't be the product of the other two. These medians follow whichever modes still carry the heat, so more scattering can raise them.", "Branches are counted from the lowest at each wavevector.", "The phonons' mesh has 250 wavevectors, and a listed mode's share of the heat is that of all its equivalent wavevectors together. The modes nearest Γ also stand for the longer waves that the mesh misses, so their shares, and those of the lowest frequencies, depend on the mesh. The four-phonon rates are sampled at random, so the lifetime and share of a mode that is scattered mostly that way can be far off.", "Tunnelling between branches is in the conductivity, and is left out of the shares of the heat and of the medians.", "An element's sites are numbered in the order in which the structure lists them.", "Wavevectors q are in the reciprocal axes of the conventional cell.", "The values leave out spin–orbit coupling.", "The remaining notes are on the crystal's structure and ground state.", "A crystal with this formula and space group has been made, but this one began from another, predicted structure, and needn't have the same arrangement of atoms.", "The gap in r²SCAN is typically 20 to 30% too narrow, by our tests."], "caution": "Some of these results are doubtful; see the notes after them.", "structure": {"cell": {"a": 7.762, "b": 11.089, "c": 7.835}, "sites": [["La", "4a", 0, 0, 0], ["La", "8g", 0.2357, 0.2648, 0.25], ["Sb", "4b", 0, 0.5, 0], ["O", "4c", 0, 0.1335, 0.25], ["O", "4c", 0, 0.4447, 0.25], ["O", "4c", 0, 0.8717, 0.25], ["O", "16h", 0.1873, 0.3791, 0.5266]], "relaxed_in": "r²SCAN", "starting_structure": "a calculated one from the Alexandria database"}, "values": {"conductivity_W_per_m_K": 2.9, "conductivity_by_axis_W_per_m_K": {"a": 2.3, "b": 2.6, "c": 3.9}, "isotopically_pure_conductivity_W_per_m_K": 2.9, "conductivity_in_100_nm_grains_W_per_m_K": 2.2, "conductivity_by_axis_within_one_100_nm_grain_W_per_m_K": {"a": 1.6, "b": 2.0, "c": 2.9}, "frequency_below_which_heat_is_carried_in_100_nm_grains_cm-1": {"50%": 88, "90%": 363}, "percent_of_heat_by_the_lowest_three_branches_in_100_nm_grains": 35, "lattice_thermal_diffusivity_mm2_per_s": 1.3, "isochoric_heat_capacity_MJ_per_m3_K": 2.21, "heat_carriers": {"median_free_path_nm": 24, "median_speed_km_per_s": 3.1, "median_lifetime_ps": 6.1, "percent_of_heat_capacity_that_carries_half_the_heat": 0.41}, "frequency_below_which_heat_is_carried_cm-1": {"50%": 54, "90%": 295}, "percent_of_heat_by_frequency_cm-1": {"0 to 50": 44, "50 to 100": 25, "100 to 150": 11, "150 to 200": 5, "200 to 250": 3, "250 to 300": 2, "300 to 350": 2, "350 to 400": 3, "over 400": 5}, "percent_of_heat_by_branch": {"1": 15, "2": 28, "3": 6, "4": 7, "5": 6, "6": 4, "7 to 66": 34}, "modes_that_carry_the_most_heat": [{"branch": 2, "at": "q = (0, 1/5, 1/5)", "equivalent_wavevectors": 4, "frequency_cm-1": 33, "speed_km_per_s": 3.1, "lifetime_ps": 56, "percent_of_heat": 7.0}, {"branch": 1, "at": "q = (1/5, 0, 0)", "equivalent_wavevectors": 2, "frequency_cm-1": 27, "speed_km_per_s": 3.1, "lifetime_ps": 79, "percent_of_heat": 6.3}, {"branch": 4, "at": "q = (0, 0, 1/5)", "equivalent_wavevectors": 2, "frequency_cm-1": 53, "speed_km_per_s": 6.1, "lifetime_ps": 17, "percent_of_heat": 5.4}, {"branch": 2, "at": "q = (1/5, 1/5, 0)", "equivalent_wavevectors": 4, "frequency_cm-1": 35, "speed_km_per_s": 3.1, "lifetime_ps": 40, "percent_of_heat": 5.1}, {"branch": 2, "at": "q = (0, 1/5, 0)", "equivalent_wavevectors": 2, "frequency_cm-1": 22, "speed_km_per_s": 3.7, "lifetime_ps": 58, "percent_of_heat": 4.0}, {"branch": 2, "at": "q = (0, 0, 1/5)", "equivalent_wavevectors": 2, "frequency_cm-1": 32, "speed_km_per_s": 3.6, "lifetime_ps": 33, "percent_of_heat": 3.7}, {"branch": 1, "at": "q = (0, 1/5, 0)", "equivalent_wavevectors": 2, "frequency_cm-1": 19, "speed_km_per_s": 3.2, "lifetime_ps": 43, "percent_of_heat": 2.2}, {"branch": 2, "at": "q = (1/5, 1/5, 1/5)", "equivalent_wavevectors": 8, "frequency_cm-1": 43, "speed_km_per_s": 3.0, "lifetime_ps": 9.6, "percent_of_heat": 2.0}], "heat_capacity_weighted_anharmonic_linewidth_percent_of_frequency": 4.7, "cubic_forces_at_classical_thermal_displacements_percent_of_harmonic": 14, "four_phonon_percent_of_heat_carrying_phonons_scattering": 17, "tunnelling_percent_of_conductivity": 17}, "ground_state": {"method": "r²SCAN", "program": "dft", "energy_above_hull_meV_per_atom": 5, "magnetic_order": "none"}, "notes_on_the_results": {"notes": ["The conductivity would be 36% higher without four-phonon scattering, and unchanged in the relaxation-time approximation. The rise without four-phonon scattering is more than those collisions' share suggests, partly since it rests on modes with little other scattering, which are sampled coarsely.", "Our own correction for the longest sound waves, which phono3py's mesh samples poorly, gives 16% of the conductivity.", "The grains' walls are taken to scatter every phonon. The conductivity in grains includes 0.50 W/(m K) of tunnelling, which was calculated again with the walls' scattering added to the modes' widths. The values by axis within one grain include tunnelling.", "Tunnelling isn't calculated again for the mean values without four-phonon scattering and with one isotope of each element, but is held at 0.50 W/(m K).", "By the fitted force constants, the lowest optical mode at Γ is 46 cm⁻¹, with 85% of its kinetic energy on La (58% on La1 and 27% on La2); and the lowest mode of the waves that double the cell, at q = (0, 0, 1/2), is 50 cm⁻¹, moving the atoms mostly along a, with 96% of its kinetic energy on La (81% on La1 and 15% on La2). A mode can be low because its atoms are heavy, so these shares needn't show which atom is held most loosely.", "At 300 K its phonons are strongly damped. Heat then also shifts their frequencies, which is left out, and can change the value by a third or more.", "A separate calculation of its harmonic spectrum, by frozen waves, found no imaginary mode at its own wavevectors.", "The remaining notes are on the crystal's structure and ground state.", "The crystal lies 5 meV per atom above another structure of this formula, one from the Materials Project in space group Cmcm too but with its atoms arranged differently."]}, "run_times": {"this_property": ["Drawing of randomly displaced supercells: 2 s on 4 vCPUs (AMD EPYC).", "r²SCAN single point, 66 runs: from 8 s (66 atoms, 4 k-points) to 40 s (110 atoms, 2×2×2 k-mesh) on 16 vCPUs (AMD EPYC), summing to 20 min.", "r²SCAN single point, 2 runs (88 atoms, 2 k-points): 19 to 26 s each on 4 vCPUs (AMD EPYC).", "r²SCAN DFPT permittivity and Born charges with their ground state (22 atoms, 36 k-points, further k-points of its own for the field's response): 16 s on 16 vCPUs (AMD EPYC).", "phono3py and FourPhonon, phonon Boltzmann transport with three-phonon scattering and randomly sampled four-phonon processes, after a fit of force constants to given forces (22 atoms, 250 three-phonon q-points): 6.9 min on 16 vCPUs (AMD EPYC).", "Together these used 7.4 vCPU-hours."]}}